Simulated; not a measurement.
{"reaction": "Rh(allyl)(cod) + NH3 → Rh(NH2)(cod) + propene", "what": "Exchange of allyl in (allyl)(1,5-cyclooctadiene)rhodium with NH3, in the gas", "ligands": {"allyl": "allyl", "cod": "1,5-cyclooctadiene", "NH2": "amido"}, "about": "Each species is calculated as one uncharged molecule in vacuum, in its lowest form found, whatever its form in a real solid, liquid or vapour. Molecules are chosen to fill series, and some have never been made.", "series": ["Exchange of X in Rh(cod)X with NH3, in the gas"], "method": {"program": "The DFT code, in Gaussian basis sets, with all electrons and scalar relativity (X2C).", "structures": "Shapes, conformers and spins were searched with the learned potential OrbMol-v2. The lowest few of each spin were then relaxed in PBE0-D3(BJ), which also gave the harmonic vibrations. That used x2c-TZVPPall on C and H, and the energies' basis on other atoms.", "energies": "Single points on those structures, each with a search for lower electronic states, in x2c-TZVPPall (quadruple zeta from K on) with added diffuse functions, and with no counterpoise correction. Open shells are unrestricted, and so is a singlet where that lowers it. Each species has the spin that is lowest in ωB97M-V, which is the main method. ωB97M(2) is a double hybrid. Its second-order term can fail badly for a partly filled d shell, above all in the first row.", "CCSD(T)": "On restricted Hartree–Fock orbitals, in x2c-TZVPPall, plus MP2's change on going to x2c-QZVPPall with added diffuse functions. Hf to Hg instead have cc-pwCVTZ-PP and cc-pwCVQZ-PP, with core potentials. The valence is correlated, with any shells just under it, and the rest is frozen. It isn't extrapolated to a complete basis.", "thermal_terms": "An ideal gas at 1 bar, of rigid rotors with PBE0-D3(BJ)'s unscaled harmonic vibrations. The entropy of modes under about 100 cm⁻¹ is damped by Grimme's formula. Only one conformer counts, so entropies and free energies of floppy molecules are rough. All the methods share these terms, and the spin–orbit shift.", "charges_and_bond_orders": "Intrinsic charges and spin populations come from the DFT code's own form of intrinsic atomic orbitals, and bond orders are Wiberg–Mayer indices in similar orbitals.", "spin_orbit_coupling": "Its shift is that of self-consistent two-component PBE0, in a triple-zeta basis with spin–orbit core potentials on heavy atoms. A light degenerate radical has its first-order lowering instead, and a free F, Cl or Br atom has its hydride's shift plus that lowering (an atom's from the DFT code's built-in PBE atom)."}, "check_against_measurements": "This reaction counts as unchecked, as the check had too few cases like it. On 30 measured exchange enthalpies (nearly all the mean, per ligand, of replacing all of a centre's halides, methyls or hydrides with HF or water), ωB97M-V is off by a mean of 5 kJ/mol (11%), and passes the marks that were set beforehand.", "check_of_the_search": "Of 139 random reactions that were searched again, with 2.5 times the effort and other random starts, 0 of 263 species and 2 of 32 saddles came out over 4 kJ/mol lower. The largest fall in a barrier was 41 kJ/mol (13%). The reaction enthalpies moved by a mean of 0.1 kJ/mol (0.04%). That leaves out 1 whose repeat hadn't ended.", "products_less_reactants": {"enthalpy_at_298_K_kJ_per_mol": {"ωB97M-V": 109.7, "PBE0-D3(BJ)": 109.1, "r²SCAN-D4": 108.6, "ωB97M(2)": 122.6, "CCSD(T)": 111.3}, "agreement": "The 5 values agree on its sign. They span 14 kJ/mol, or 13% of ωB97M-V's.", "its_parts_kJ_per_mol": {"ωB97M-V electronic energy": 110.6, "spin–orbit shift": -0.2, "PBE0-D3(BJ) zero-point energy": 0.8, "heating to 298 K": -1.4}, "PBE0-D3(BJ)_entropy_at_298_K_J_per_mol_K": 41, "ωB97M-V_Gibbs_energy_at_1_bar_kJ_per_mol": {"298 K": 97, "500 K": 89, "700 K": 80}, "D3(BJ)_dispersion's_part_of_PBE0's_value_kJ_per_mol": 9.5}, "barrier": {"path": "One step, in the reactant's spin, in which one molecule of the co-reactant binds to the centre, and passes a hydrogen to the leaving ligand's donor atom. No other mechanism was searched, and one may be faster. Any complex of the two reactants isn't calculated here. Where a Lewis acid meets a base such as NH3 or H2O, the barrier from their complex can be higher by 100 kJ/mol or more.", "search": "It's the lowest found in 24 tries with the learned potential OrbMol-v2, refined in PBE0-D3(BJ). It was followed downhill to both sides in PBE0-D3(BJ) too.", "check_against_measurements": "This kind of step is unchecked, as the check had no such case. A check on 9 measured activation energies (of β-hydride elimination from alkyls of B, Al and Ga, and of the decay of SiH4, Si2H6 and GeH4) missed its marks, as only 5 gave a saddle in PBE0. With ωB97M-V added for such saddles, 9 of the same cases give one, and ωB97M-V is off by a mean of 10 kJ/mol (6.3%), and most on Si2H6, whose saddle lies under its products. Its changes between like molecules are 83% off, and too few are clear for a verdict.", "notes": ["In enthalpy the saddle lies below the separate products, so parting those takes more than this barrier."], "from_the_separate_reactants_to_the_saddle_without_tunnelling": {"enthalpy_at_298_K_kJ_per_mol": {"ωB97M-V": 80.9, "PBE0-D3(BJ)": 62.9, "r²SCAN-D4": 51.7, "ωB97M(2)": 81.5, "CCSD(T)": 79.0}, "agreement": "The 5 values agree on its sign. They span 30 kJ/mol, or 37% of ωB97M-V's.", "its_parts_kJ_per_mol": {"ωB97M-V electronic energy": 88.4, "spin–orbit shift": -0.1, "PBE0-D3(BJ) zero-point energy": -2.5, "heating to 298 K": -4.8}, "PBE0-D3(BJ)_entropy_at_298_K_J_per_mol_K": -157, "ωB97M-V_Gibbs_energy_at_1_bar_kJ_per_mol": {"298 K": 128, "500 K": 160, "700 K": 192}, "D3(BJ)_dispersion's_part_of_PBE0's_value_kJ_per_mol": -11.8}, "saddle_in_PBE0-D3(BJ)": {"imaginary_wavenumber_cm⁻¹": 1044, "breaking": [{"bond": "N–H", "length_Å": 1.441, "order": 0.35}, {"bond": "Rh–C", "length_Å": 3.461, "order": 0.05}], "forming": [{"bond": "C–H", "length_Å": 1.281, "order": 0.53}, {"bond": "Rh–N", "length_Å": 2.046, "order": 0.53}], "moving_hydrogen's_intrinsic_charge_e": 0.24, "centre's_intrinsic_charge_e": 0.57, "atoms_Å": "Rh 0.000 0.000 0.000; C 1.051 -2.602 -2.026; C 1.215 -2.412 -0.625; C 1.825 -1.323 -0.029; H 0.640 -3.558 -2.334; H 1.893 -2.284 -2.640; H 0.712 -3.112 0.040; H 2.481 -0.702 -0.639; H 2.100 -1.389 1.017; C -1.592 -0.449 2.479; C -2.452 0.565 1.719; C -1.946 0.786 0.313; C -1.062 1.807 -0.053; C -0.444 2.802 0.893; C 0.098 2.150 2.168; C 0.614 0.752 1.908; C -0.142 -0.404 2.080; H -1.700 -0.311 3.563; H -1.959 -1.456 2.264; H -2.487 1.517 2.251; H -3.482 0.205 1.680; H -2.574 0.376 -0.473; H -1.090 2.129 -1.092; H -1.159 3.599 1.138; H 0.379 3.289 0.364; H -0.669 2.123 2.944; H 0.907 2.763 2.570; H 1.695 0.644 1.940; H 0.394 -1.331 2.265; N -0.354 -0.340 -1.986; H 0.237 -1.632 -2.223; H 0.112 0.345 -2.577; H -1.334 -0.293 -2.255"}}, "rates": {"method": "Transition-state theory for this one path, with no tunnelling or recrossing, for a free precursor molecule in 100 Pa of the co-reactant. It's capped where the step or its reverse would outrun the collisions of hard spheres 5 Å across. Where the two bind by over about 90 kJ/mol, most of the precursor can be held as their complex, and reacts more slowly than this. It's the forward rate alone, in the high-pressure limit, so a small molecule at a reactor's pressure can be far slower, and a surface far faster. The rates aren't checked against measurements, and an error of 10 kJ/mol changes one 8-fold at 300 °C. The methods share their entropies, whose error can be tenfold too, and isn't in the spread.", "200 °C": {"log10_of_the_rate_per_s": {"ωB97M-V": -7.2, "PBE0-D3(BJ)": -5.2, "r²SCAN-D4": -4.0, "ωB97M(2)": -7.3, "CCSD(T)": -7.0}, "spread_across_methods_in_powers_of_ten": 3.3, "in_ωB97M-V": {"set_by": "the saddle", "ΔH_kJ_per_mol": 81, "log10_of_the_prefactor_of_exp(−ΔH/RT)_per_s": 1.7}}, "300 °C": {"log10_of_the_rate_per_s": {"ωB97M-V": -5.6, "PBE0-D3(BJ)": -4.0, "r²SCAN-D4": -2.9, "ωB97M(2)": -5.6, "CCSD(T)": -5.4}, "spread_across_methods_in_powers_of_ten": 2.7, "in_ωB97M-V": {"set_by": "the saddle", "ΔH_kJ_per_mol": 82, "log10_of_the_prefactor_of_exp(−ΔH/RT)_per_s": 1.8}}, "400 °C": {"log10_of_the_rate_per_s": {"ωB97M-V": -4.4, "PBE0-D3(BJ)": -3.0, "r²SCAN-D4": -2.2, "ωB97M(2)": -4.5, "CCSD(T)": -4.3}, "spread_across_methods_in_powers_of_ten": 2.3, "in_ωB97M-V": {"set_by": "the saddle", "ΔH_kJ_per_mol": 82, "log10_of_the_prefactor_of_exp(−ΔH/RT)_per_s": 2.0}}}, "species": [{"species": "Rh(allyl)(cod)", "name": "(allyl)(1,5-cyclooctadiene)rhodium", "formula": "C11H17Rh", "spin": "singlet", "spins_tried": ["singlet", "triplet"], "starts_relaxed": {"by the learned potential": 54, "by DFT, until clearly higher": 2}, "in_PBE0-D3(BJ)": {"bonds_to_the_centre": [{"ligand": "allyl", "count": 1, "binds": "by 3 of its 3 possible donor atoms", "distances_Å": {"Rh–C": [2.144, 2.148, 2.163]}, "sum_of_those_bonds'_orders": 1.18, "ligand's_intrinsic_charge_e": -0.32}, {"ligand": "cod", "count": 1, "binds": "by 4 of its 4 possible donor atoms", "distances_Å": {"Rh–C": [2.136, 2.141, 2.152, 2.157]}, "sum_of_those_bonds'_orders": 1.74, "ligand's_intrinsic_charge_e": -0.21}], "angles_degrees": {"allyl–Rh–cod": [166]}, "centre's_charge_e": {"intrinsic": 0.53, "Bader": 0.4}, "dipole_moment_D": 0.76, "highest_filled_level_eV": -5.81, "orbital_gap_eV": 4.94, "zero_point_energy_kJ_per_mol": 664.0, "entropy_at_298_K_J_per_mol_K": 444, "strongest_harmonic_infrared_bands_[cm⁻¹,km/mol]": [[3011, 102], [3067, 96], [3100, 47], [3160, 52], [3213, 29]], "atoms_Å": "Rh 0.000 0.000 0.000; C -0.351 -1.128 -1.789; C 0.451 -1.900 -0.929; C 1.630 -1.337 -0.411; H -1.329 -1.489 -2.083; H 0.131 -0.462 -2.504; H 0.037 -2.791 -0.467; H 2.220 -0.670 -1.041; H 2.189 -1.860 0.354; C -1.020 -0.091 2.789; C -2.206 0.524 2.035; C -2.025 0.492 0.535; C -1.478 1.535 -0.207; C -0.941 2.821 0.361; C -0.056 2.615 1.597; C 0.729 1.324 1.539; C 0.305 0.126 2.111; H -0.990 0.290 3.819; H -1.172 -1.170 2.870; H -2.372 1.553 2.359; H -3.114 -0.023 2.297; H -2.649 -0.219 0.002; H -1.733 1.574 -1.264; H -1.758 3.519 0.589; H -0.347 3.301 -0.420; H -0.658 2.640 2.508; H 0.639 3.453 1.680; H 1.796 1.428 1.360; H 1.067 -0.604 2.366"}}, {"species": "NH3", "name": "ammonia", "formula": "H3N", "smiles": "N", "spin": "singlet"}, {"species": "Rh(NH2)(cod)", "name": "amido(1,5-cyclooctadiene)rhodium", "formula": "C8H14NRh", "spin": "singlet", "spins_tried": ["singlet", "triplet"], "starts_relaxed": {"by the learned potential": 54, "by DFT, until clearly higher": 4}, "in_PBE0-D3(BJ)": {"bonds_to_the_centre": [{"ligand": "NH2", "count": 1, "distances_Å": {"Rh–N": 1.947}, "bond_order": 0.73, "relaxed_force_constant_N_per_m": 271, "ligand's_intrinsic_charge_e": -0.43}, {"ligand": "cod", "count": 1, "binds": "by 4 of its 4 possible donor atoms", "distances_Å": {"Rh–C": [2.034, 2.059, 2.123, 2.145]}, "sum_of_those_bonds'_orders": 2.16, "ligand's_intrinsic_charge_e": -0.2}], "angles_degrees": {"N–Rh–cod": [144]}, "centre's_charge_e": {"intrinsic": 0.63, "Bader": 0.56}, "dipole_moment_D": 1.82, "highest_filled_level_eV": -5.66, "orbital_gap_eV": 4.35, "zero_point_energy_kJ_per_mol": 546.1, "entropy_at_298_K_J_per_mol_K": 413, "strongest_harmonic_infrared_bands_[cm⁻¹,km/mol]": [[578, 49], [594, 61], [3017, 90], [3065, 73], [3102, 61]], "atoms_Å": "Rh 0.000 0.000 0.000; N -0.727 -1.490 1.021; H -0.201 -2.337 1.211; H -1.138 -1.213 1.909; C 2.021 -0.862 -1.938; C 1.608 0.500 -2.515; C 0.404 1.082 -1.808; C 0.511 1.935 -0.710; C 1.799 2.412 -0.088; C 2.751 1.256 0.222; C 1.993 -0.023 0.518; C 1.705 -1.003 -0.473; H 3.087 -1.049 -2.119; H 1.480 -1.653 -2.463; H 1.387 0.387 -3.578; H 2.439 1.206 -2.455; H -0.520 1.109 -2.379; H -0.358 2.559 -0.495; H 1.543 2.920 0.845; H 2.289 3.163 -0.719; H 3.438 1.085 -0.610; H 3.376 1.515 1.079; H 2.080 -0.389 1.538; H 1.625 -2.033 -0.133"}}, {"species": "propene", "name": "propene", "formula": "C3H6", "smiles": "C=CC", "spin": "singlet"}], "run_times": ["search over shapes, conformers and spins, with the learned potential OrbMol-v2, 4 runs (4 to 29 atoms): 11 to 453 s each on 4 vCPUs (AMD EPYC).", "PBE0-D3(BJ) relaxations and vibrations, in the DFT code (29 atoms): 260 s on 16 vCPUs (AMD EPYC).", "single points in four functionals, with PBE0's charges and bond orders, in the DFT code, 2 runs (29 to 33 atoms): 166 to 294 s each on 16 vCPUs (AMD EPYC).", "PBE0-D3(BJ) relaxations and vibrations, in the DFT code, 2 runs (4 to 9 atoms): 7 to 12 s each on 4 vCPUs (AMD EPYC).", "single points in four functionals, with PBE0's charges and bond orders, in the DFT code, 2 runs (4 to 9 atoms): 15 to 27 s each on 4 vCPUs (AMD EPYC).", "PBE0-D3(BJ) relaxations and vibrations, in the DFT code (24 atoms): 799 s on 8 vCPUs (AMD EPYC).", "single points in four functionals, with PBE0's charges and bond orders, in the DFT code (24 atoms): 567 s on 8 vCPUs (AMD EPYC).", "PBE0 single points without and with spin–orbit coupling, in the DFT code, 2 runs (24 to 29 atoms): 24 to 44 s each on 8 vCPUs (AMD EPYC).", "CCSD(T) in a triple-zeta basis, and MP2 in a quadruple-zeta one, in the DFT code, 3 runs (24 to 33 atoms): 32 to 113 s each on one H200.", "PBE0 single points without and with spin–orbit coupling, in the DFT code, 2 runs (4 to 9 atoms): 3 to 4 s each on 4 vCPUs (AMD EPYC).", "CCSD(T) in a triple-zeta basis, and MP2 in a quadruple-zeta one, in the DFT code (4 atoms): 3 s on 4 vCPUs (AMD EPYC).", "CCSD(T) in a triple-zeta basis, and MP2 in a quadruple-zeta one, in the DFT code (9 atoms): 7 s on 8 vCPUs (AMD EPYC).", "search for the saddle point, with the learned potential OrbMol-v2 (33 atoms): 708 s on 4 vCPUs (AMD EPYC).", "PBE0-D3(BJ) saddle search and vibrations, in the DFT code (33 atoms): 541 s on 16 vCPUs (AMD EPYC).", "PBE0 single points without and with spin–orbit coupling, in the DFT code (33 atoms): 30 s on 16 vCPUs (AMD EPYC)."]}